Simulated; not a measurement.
{"formula": "GeSi", "crystal": "ordered SiGe", "space_group": "F-43m", "property": "how much a point defect lowers the lattice thermal conductivity", "of": {"defect": "F between the atoms", "charge": -1, "unpaired_electrons": 0, "masses_amu": {"F": 19.0}, "1e20_per_cm3_as_percent_of_the_atoms": 0.21}, "series": ["Defects between the atoms in ordered SiGe, at a charge of −1, as scatterers of heat", "F between the atoms in ordered SiGe, at each charge, as a scatterer of heat", "F between the atoms in different crystals, at a charge of −1, as a scatterer of heat"], "method": {"programs": "VASP 6.6.1 for the forces, phono3py 4.13 for three-phonon scattering and the Boltzmann equation, FourPhonon 1.3 for four-phonon scattering, and our own scripts for the sum over the three lowest branches, isotope scattering (by Tamura's formula), relaxations, force constants and T-matrix", "steps": ["The defect's spin and starting structure were taken from a separate search of ours in VASP, among several structures. By that search's energies in r²SCAN, set against HSE06's band edges, this is its stable charge for Fermi levels from 0.31 to 1.09 eV above the valence-band top, in a gap of 1.09 eV.", "It was relaxed in r²SCAN in supercells of 64 and 216 sites, and from r²SCAN's structure in HSE06 and in PBEsol in 64, each at that method's own lattice constants, in a uniform background charge. Since one k-point can distort a defect in the small supercell, r²SCAN relaxed it there with 4 symmetric ones, and the force that one alone then leaves was taken out of the other two methods' relaxations. Its distances and stretching constants are given for the large supercell in r²SCAN, and for the small one in the other two.", "In each of those, force constants were calculated for the guest and its first neighbours, and for any far-moved or spin-bearing atoms and their neighbours, by moves of ±0.02 Å, with symmetry used for equivalent atoms. HSE06 and PBEsol take the change from the small supercell to the large one from r²SCAN. Further out, to about 11 Å, the change in the force constants comes from the defect's strain and the pure crystal's third-order constants.", "Each phonon's rate of scattering is the T-matrix's, which holds to all orders for one defect in an endless crystal (after Mingo and others, 2010). It's averaged over the defect's orientations, multiplied by the concentration, and added to the phonon's other rates. A rate that is given for a frequency is a weighted mean over the phonons within about 12% of it, each scaled to it as the fourth power (or within about 20% and as the square, for the pure crystal's). So near a sharp resonance it can be far from the rate at that very frequency. Mass and bonds interfere, so their separate parts don't add up to the whole. A resonance here is a frequency at which one scattering channel's phase shift rises through an odd multiple of π/2, where that channel scatters as strongly as it can. It may be sharp or very broad, and is counted only if the shift goes on by at least 0.1π before it falls back. The shifts are found with the crystal's spectrum smoothed over about 0.2% of its highest frequency, so a resonance that needs a sharper feature of that spectrum, such as a flat band's edge, isn't counted. In 200 tests on coarser grids of frequencies and wavevectors, 96% gave the same result within 3%. In the others the lowest resonance moved by up to 60%, or was found on only one grid.", "The pure crystal was relaxed in each method, at 0 K and with no thermal expansion. HSE06's was relaxed in r²SCAN with the hybrid's change in the forces and stress added, as found in a supercell of 64 atoms.", "Its harmonic force constants come from moving each atom by ±0.02 Å, in r²SCAN in a supercell of 216 atoms. HSE06's and PBEsol's are those, plus the method's own difference from r²SCAN in 64 atoms. Each supercell has one k-point, away from Γ, and a cutoff of 420 eV. The host's Ge has its d shell in the PAW core. The dipoles' long-range part has VASP's Born charges in PBEsol, and the electronic permittivity in r²SCAN from our DFT code.", "Its third- and fourth-order constants were fitted to the forces in small, randomly shaken supercells, in r²SCAN and in PBEsol. HSE06 has no fit of its own. It takes r²SCAN's, with the third order multiplied by 1.01, the ratio of the two methods' cubic forces in one shaken supercell.", "The conductivity is the lattice's alone, with three-phonon, four-phonon and natural isotope scattering, and is a mean over directions unless one is named. Relaxation times were summed over a mesh of 29,791 wavevectors, except in the three lowest branches, which our own script summed over 6,000 distinct ones that crowd towards Γ. There the three- and four-phonon rates are interpolated, with the three-phonon ones near Γ calculated on meshes two and four times as fine. For longer waves than were calculated, both are taken to fall as the square of the frequency. What the full solution of the Boltzmann equation adds to the relaxation times' result was taken from a mesh of 9,261 wavevectors, and the tunnelling between branches was added."], "known_error": "This method missed our pass mark against measurements at 300 K. For 11 impurities that give few free carriers, r²SCAN's added thermal resistivity is typically off by a factor of 1.6, either way, where the mark was 1.5. The worst three are off by 2.5 to 3, and the conductivity itself typically by 22%. Of 21 pairs of their samples that differ clearly, 15 are in the right order. A twelfth impurity gave no result. No interstitial is in that check. It's much worse for dopants that give free carriers. For five in Si, 3C-SiC and GaN, the measured added resistivity is typically four times r²SCAN's, and can be far more, probably because the carriers' own scattering is left out. So these values aren't those of a crystal with that many free carriers. The change in the force constants is cut off beyond the nearest atoms, in every method alike. Against r²SCAN's own forces for a frozen sound wave, on ten dopants, that put the bonds' part of the scattering off by about 10% in the middle of the acoustic band, and by a typical factor of 1.5 (2.7 at worst) at the lowest frequencies tested, either way. Against published calculations of 12 defects, r²SCAN's added resistivity is within 40% for nine. For three shallow dopants it's about two to four times smaller than theirs, which we haven't explained."}, "results": {"r²SCAN": {"mean_conductivity_at_300_K_without_free_carriers_W_per_m_K": {"pure": 128, "1e17 per cm³": 128, "1e18 per cm³": 127, "1e19 per cm³": 121, "1e20 per cm³": 87.9, "1e21 per cm³": 40.2}, "defects_per_cm3_that_lower_it_by": {"a tenth": 2e+19, "half": 2.9e+20}, "with_1e20_defects_per_cm3": {"fall_at_300_K_percent": 31, "added_thermal_resistivity_at_300_K_m_K_per_kW": 3.6, "conductivity_at_300_K_with_part_of_the_scattering_W_per_m_K": {"the change of the bonds alone, as if the guest had no mass": 93.4}, "other_conductivities_W_per_m_K": {"at 200 K": {"pure": 194, "with_defects": 127}, "at 400 K": {"pure": 95.0, "with_defects": 68.5}, "at 600 K": {"pure": 61.1, "with_defects": 47.7}, "with boundaries that limit free paths to 20 nm, at 300 K": {"pure": 10.5, "with_defects": 9.25}, "with boundaries that limit free paths to 100 nm, at 300 K": {"pure": 29.5, "with_defects": 22.4}, "with boundaries that limit free paths to 1000 nm, at 300 K": {"pure": 73.1, "with_defects": 48.4}}, "below_which_half_of_the_heat_is_carried_by_relaxation_times_at_300_K": {"frequency_THz": {"pure": 2.1}, "free_path_nm": {"pure": 780}}, "mean_scattering_rates_of_phonons_at_300_K_per_ns": {"0.5 THz": {"by_the_defects": 0.0041, "by_their_bonds_alone": 0.0034, "in_the_pure_crystal": 0.74}, "1 THz": {"by_the_defects": 0.073, "by_their_bonds_alone": 0.06, "in_the_pure_crystal": 1.9}, "1.5 THz": {"by_the_defects": 0.46, "by_their_bonds_alone": 0.36, "in_the_pure_crystal": 2.6}, "2 THz": {"by_the_defects": 2.4, "by_their_bonds_alone": 1.7, "in_the_pure_crystal": 4.0}, "3 THz": {"by_the_defects": 29, "by_their_bonds_alone": 25, "in_the_pure_crystal": 22}, "4 THz": {"by_the_defects": 22, "by_their_bonds_alone": 17, "in_the_pure_crystal": 33}}}, "lowest_resonance": "none up to 4.8 THz, below which over 90% of the pure crystal's heat is carried", "the_guest's_neighbours": [{"to": "1 Si", "distance_Å": 1.87, "stretching_constant_eV_per_Å2": 1.8}, {"to": "3 Si", "distance_Å": 2.52, "stretching_constant_eV_per_Å2": -0.2}, {"to": "3 Ge", "distance_Å": 2.73, "stretching_constant_eV_per_Å2": 2.0}, {"to": "3 Ge", "distance_Å": 2.93, "stretching_constant_eV_per_Å2": 0.7}], "principal_stiffnesses_against_moving_that_atom_alone_eV_per_Å2": {"F": [4.0, 4.0, 5.7]}}, "HSE06": {"mean_conductivity_at_300_K_without_free_carriers_W_per_m_K": {"pure": 133, "1e17 per cm³": 133, "1e18 per cm³": 133, "1e19 per cm³": 126, "1e20 per cm³": 91.4, "1e21 per cm³": 42.6}, "defects_per_cm3_that_lower_it_by": {"a tenth": 1.9e+19, "half": 2.9e+20}, "with_1e20_defects_per_cm3": {"fall_at_300_K_percent": 31, "added_thermal_resistivity_at_300_K_m_K_per_kW": 3.4, "conductivity_at_300_K_with_part_of_the_scattering_W_per_m_K": {"the change of the bonds alone, as if the guest had no mass": 97.3}, "other_conductivities_W_per_m_K": {"at 200 K": {"pure": 203, "with_defects": 134}, "at 400 K": {"pure": 99.5, "with_defects": 71.3}, "at 600 K": {"pure": 64.4, "with_defects": 49.9}, "with boundaries that limit free paths to 20 nm, at 300 K": {"pure": 10.7, "with_defects": 9.44}, "with boundaries that limit free paths to 100 nm, at 300 K": {"pure": 30.5, "with_defects": 22.8}, "with boundaries that limit free paths to 1000 nm, at 300 K": {"pure": 75.5, "with_defects": 49.5}}, "below_which_half_of_the_heat_is_carried_by_relaxation_times_at_300_K": {"frequency_THz": {"pure": 2.2}, "free_path_nm": {"pure": 810}}, "mean_scattering_rates_of_phonons_at_300_K_per_ns": {"0.5 THz": {"by_the_defects": 0.004, "by_their_bonds_alone": 0.0033, "in_the_pure_crystal": 0.68}, "1 THz": {"by_the_defects": 0.071, "by_their_bonds_alone": 0.057, "in_the_pure_crystal": 1.9}, "1.5 THz": {"by_the_defects": 0.44, "by_their_bonds_alone": 0.34, "in_the_pure_crystal": 2.6}, "2 THz": {"by_the_defects": 2.3, "by_their_bonds_alone": 1.6, "in_the_pure_crystal": 3.8}, "3 THz": {"by_the_defects": 30, "by_their_bonds_alone": 26, "in_the_pure_crystal": 22}, "4 THz": {"by_the_defects": 24, "by_their_bonds_alone": 18, "in_the_pure_crystal": 30}}}, "lowest_resonance": "none up to 4.9 THz, below which over 90% of the pure crystal's heat is carried", "the_guest's_neighbours": [{"to": "1 Si", "distance_Å": 1.87, "stretching_constant_eV_per_Å2": 1.6}, {"to": "3 Si", "distance_Å": 2.51, "stretching_constant_eV_per_Å2": -0.3}, {"to": "3 Ge", "distance_Å": 2.73, "stretching_constant_eV_per_Å2": 2.0}, {"to": "3 Ge", "distance_Å": 2.93, "stretching_constant_eV_per_Å2": 0.7}], "principal_stiffnesses_against_moving_that_atom_alone_eV_per_Å2": {"F": [4.0, 4.0, 5.7]}}, "PBEsol": {"mean_conductivity_at_300_K_without_free_carriers_W_per_m_K": {"pure": 107, "1e17 per cm³": 107, "1e18 per cm³": 107, "1e19 per cm³": 101, "1e20 per cm³": 72.8, "1e21 per cm³": 34.9}, "defects_per_cm3_that_lower_it_by": {"a tenth": 1.8e+19, "half": 2.9e+20}, "with_1e20_defects_per_cm3": {"fall_at_300_K_percent": 32, "added_thermal_resistivity_at_300_K_m_K_per_kW": 4.4, "conductivity_at_300_K_with_part_of_the_scattering_W_per_m_K": {"the change of the bonds alone, as if the guest had no mass": 76.8}, "other_conductivities_W_per_m_K": {"at 200 K": {"pure": 168, "with_defects": 108}, "at 400 K": {"pure": 77.5, "with_defects": 55.7}, "at 600 K": {"pure": 48.1, "with_defects": 37.8}, "with boundaries that limit free paths to 20 nm, at 300 K": {"pure": 9.7, "with_defects": 8.26}, "with boundaries that limit free paths to 100 nm, at 300 K": {"pure": 26.1, "with_defects": 18.7}, "with boundaries that limit free paths to 1000 nm, at 300 K": {"pure": 61.0, "with_defects": 39.1}}, "below_which_half_of_the_heat_is_carried_by_relaxation_times_at_300_K": {"frequency_THz": {"pure": 1.9}, "free_path_nm": {"pure": 840}}, "mean_scattering_rates_of_phonons_at_300_K_per_ns": {"0.5 THz": {"by_the_defects": 0.0057, "by_their_bonds_alone": 0.0048, "in_the_pure_crystal": 0.9}, "1 THz": {"by_the_defects": 0.11, "by_their_bonds_alone": 0.087, "in_the_pure_crystal": 2.1}, "1.5 THz": {"by_the_defects": 0.74, "by_their_bonds_alone": 0.58, "in_the_pure_crystal": 2.7}, "2 THz": {"by_the_defects": 7.1, "by_their_bonds_alone": 5.9, "in_the_pure_crystal": 7.5}, "3 THz": {"by_the_defects": 46, "by_their_bonds_alone": 40, "in_the_pure_crystal": 34}, "4 THz": {"by_the_defects": 27, "by_their_bonds_alone": 20, "in_the_pure_crystal": 35}}}, "lowest_resonance": "none up to 4.4 THz, below which over 90% of the pure crystal's heat is carried", "the_guest's_neighbours": [{"to": "1 Si", "distance_Å": 1.92, "stretching_constant_eV_per_Å2": 0.8}, {"to": "3 Si", "distance_Å": 2.49, "stretching_constant_eV_per_Å2": -0.4}, {"to": "3 Ge", "distance_Å": 2.75, "stretching_constant_eV_per_Å2": 1.7}, {"to": "3 Ge", "distance_Å": 2.91, "stretching_constant_eV_per_Å2": 0.7}], "principal_stiffnesses_against_moving_that_atom_alone_eV_per_Å2": {"F": [3.4, 3.4, 4.5]}}}, "agreement": "At 300 K, 1e20 of these defects per cm³ lower the mean conductivity by 31% in r²SCAN, 31% in HSE06 and 32% in PBEsol. So the methods roughly agree on the added resistivity, whose largest value is 1.29 times the smallest. None of them has a resonance in the range that was searched.", "structure": {"host": {"cell_in_Å": {"r²SCAN": {"a": 5.553}, "HSE06": {"a": 5.546}, "PBEsol": {"a": 5.56}}, "sites_in_r²SCAN": [["Ge", "4a", 0.0, 0.0, 0.0], ["Si", "4c", 0.25, 0.25, 0.25]], "starting_structure": "a calculated one from the Materials Project"}, "the_guest's_place_in_r²SCAN_as_fractions_of_the_cell": [0.027, 0.973, 0.527], "nearby_atoms_in_r²SCAN_in_Å_from_the_guest_with_x_along_a_and_y_in_the_plane_of_a_and_b": [["F", 0.0, 0.0, 0.0], ["Si", 1.08, -1.08, 1.08], ["Si", 1.27, 1.54, -1.54], ["Si", -1.54, 1.54, 1.27], ["Si", -1.54, -1.27, -1.54], ["Ge", -0.17, 0.17, 2.72], ["Ge", -0.17, -2.72, -0.17], ["Ge", 2.72, 0.17, -0.17], ["Ge", -2.93, 0.14, -0.14], ["Ge", -0.15, 0.14, -2.93], ["Ge", -0.15, 2.93, -0.14]]}, "notes": {"on all the methods": ["These values are for this defect alone, spread at random, with no clusters or precipitates. The higher concentrations may be far more than the crystal can dissolve.", "A charged defect comes with free carriers or with other defects that balance its charge, and their own scattering is left out, as is any heat that carriers conduct. For a shallow dopant, the free carriers can scatter more than the dopant does.", "Spin–orbit coupling is left out.", "In r²SCAN, the added resistivity at 1e20 per cm³ changes by 0.91% without the finest mesh of wavevectors, by relaxation times.", "The real material's atoms are disordered, which scatters phonons strongly. This ordered model conducts much better, so a defect lowers its conductivity by a larger share.", "The pure crystal's own force constants and scattering rates were calculated once beforehand, in 105 core-hours, which the runs below leave out.", "VASP prints its BRMIX warning once in a charged cell's first, rough run, since that starts from neutral atoms' density. That one is harmless."], "on PBEsol": ["Left free, it lost some of the symmetry of r²SCAN's structure in the small supercell, but gained under 1 meV by that. The single k-point lacks that symmetry too and is the likely cause, so it was relaxed again with the symmetry held, and that is the structure used."]}, "run_times": ["r²SCAN relaxation in VASP, 2 runs (65 to 217 atoms): 357 to 1,050 s each on 32 vCPUs (Intel Xeon).", "r²SCAN relaxation in VASP (65 atoms): 78 s on 16 vCPUs (AMD EPYC).", "r²SCAN force constants in VASP (65 atoms): 1,117 s on 16 vCPUs (Intel Xeon).", "the change in the force constants, and the supercell's stability, 4 runs: 1 to 2 s each on 4 vCPUs (AMD EPYC).", "r²SCAN force constants in VASP, 5 runs (217 atoms): 1,094 to 2,297 s each on 32 vCPUs (AMD EPYC, Intel Xeon).", "the T-matrix, and the Boltzmann equation in phono3py, 3 runs: 271 to 398 s each on 16 vCPUs (AMD EPYC, Intel Xeon).", "the scattering's phase shifts, for any resonances, 3 runs: 77 to 97 s each on 16 vCPUs (AMD EPYC, Intel Xeon).", "HSE06 relaxation in VASP (65 atoms): 316 s on 16 vCPUs (Intel Xeon).", "HSE06 force constants in VASP, 2 runs (65 atoms): 762 to 2,654 s each on 16 vCPUs (AMD EPYC, Intel Xeon).", "PBEsol relaxation in VASP, 2 runs (65 atoms): 102 to 112 s each on 16 vCPUs (AMD EPYC).", "PBEsol force constants in VASP (65 atoms): 359 s on 16 vCPUs (AMD EPYC)."]}